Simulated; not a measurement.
{"formula": "K2Cu2ThS4", "space_group": "C2/m", "property": "Seebeck coefficient against doping and temperature", "of": {"carriers": "electrons"}, "method": {"name": "Boltzmann equation at a constant relaxation time, on r²SCAN's bands with spin–orbit coupling", "program": "The DFT code and BoltzTraP2 26.3.1", "known_error": "In our only tests with gaps over 1 eV in r²SCAN, on three oxides and TiCoSb, whose gaps reach 2.2 eV, it fell short of all 14 measured coefficients, typically by a third."}, "notes": ["BoltzTraP2 interpolated the bands from 208 k-points that symmetry leaves distinct, and misses further points near the edges by about 1 meV.", "Each mass is that of one parabolic band with as many electrons and the same conductivity or Seebeck coefficient. Those are of the electrons alone, and count the undoped crystal's own among them.", "While one sign of carrier conducts, the coefficient depends on how the relaxation time changes with energy, and not on its length. The second set of values has scattering in proportion to the density of states, which in doped crystals missed measurements by more, nearly always falling short, and sometimes had the wrong sign.", "The highest power factor is sought among the dopings of 10¹⁷ to 10²¹ per cm³ that give the coefficient the carriers' own sign, and leave the Fermi level within 0.5 eV of the gap.", "Doping only moves the Fermi level in the static crystal's bands, which is crude at 10²¹ per cm³. Phonon drag and polarons are left out, and whether the crystal can be so doped or so heated isn't calculated.", "The remaining notes are on the crystal's structure and ground state.", "r²SCAN puts Cu's and Ag's filled d levels too high, so such a compound's gap is typically 0.6 to 1.1 eV too narrow, and can close."], "caution": "Some of these results are doubtful; see the notes after them.", "values": {"net_doping_per_cm3": [1e+18, 1e+19, 1e+20, 1e+21], "seebeck_coefficient_microvolt_per_K": {"300 K": [-552, -355, -168, -29], "600 K": [-626, -428, -232, -57], "900 K": [-650, -465, -267, -80]}, "seebeck_coefficient_with_scattering_by_density_of_states_microvolt_per_K": {"300 K": [-504, -309, -139, -17], "600 K": [-596, -398, -207, -36], "900 K": [-630, -439, -243, -56]}, "seebeck_coefficient_by_axis_microvolt_per_K": {"best conducting": {"300 K": [-552, -355, -168, -32], "600 K": [-624, -426, -235, -65], "900 K": [-646, -471, -274, -92]}, "second": {"300 K": [-555, -358, -170, -26], "600 K": [-629, -431, -230, -49], "900 K": [-657, -460, -261, -65]}, "third": {"300 K": [-484, -286, -87, 39], "600 K": [-537, -338, -137, 42], "900 K": [-482, -370, -170, 14]}}, "conductivity_over_relaxation_time_1e18_per_ohm_m_s": {"300 K": [0.028, 0.28, 2.7, 21], "600 K": [0.025, 0.25, 2.5, 20], "900 K": [0.023, 0.23, 2.2, 18]}, "conductivity_over_relaxation_time_by_axis_1e18_per_ohm_m_s": {"best conducting": {"300 K": [0.042, 0.42, 4.0, 32], "600 K": [0.038, 0.37, 3.7, 31], "900 K": [0.036, 0.35, 3.4, 29]}, "second": {"300 K": [0.04, 0.4, 3.9, 30], "600 K": [0.037, 0.37, 3.7, 28], "900 K": [0.034, 0.34, 3.3, 25]}, "third": {"300 K": [0.0016, 0.015, 0.1, 0.073], "600 K": [0.00074, 0.0072, 0.057, 0.081], "900 K": [0.00047, 0.0043, 0.036, 0.084]}}, "undoped_seebeck_coefficient_microvolt_per_K": {"600 K": -182, "900 K": -148}, "undoped_seebeck_coefficient_with_scattering_by_density_of_states_microvolt_per_K": {"600 K": -587, "900 K": -389}, "undoped_seebeck_coefficient_by_axis_microvolt_per_K": {"best conducting": {"600 K": 207, "900 K": 122}, "second": {"600 K": -1175, "900 K": -832}, "third": {"600 K": 781, "900 K": 585}}, "undoped_conductivity_over_relaxation_time_1e18_per_ohm_m_s": {"600 K": 4.1e-05, "900 K": 0.004}, "undoped_conductivity_over_relaxation_time_by_axis_1e18_per_ohm_m_s": {"best conducting": {"600 K": 8.2e-05, "900 K": 0.0081}, "second": {"600 K": 3.6e-05, "900 K": 0.0035}, "third": {"600 K": 4e-06, "900 K": 0.00029}}, "undoped_carriers_of_each_sign_per_cm3": {"600 K": 950000000000000.0, "900 K": 1e+17}, "fermi_level_above_the_conduction_band_bottom_eV": {"300 K": [-0.1, -0.04, 0.03, 0.23], "600 K": [-0.26, -0.14, -0.01, 0.23], "900 K": [-0.43, -0.25, -0.06, 0.21]}, "conductivity_mass_in_electron_masses": {"300 K": [1.0, 1.0, 1.1, 1.4], "600 K": [1.1, 1.1, 1.1, 1.4], "900 K": [1.2, 1.2, 1.3, 1.6]}, "seebeck_mass_in_electron_masses": {"300 K": [1.6, 1.6, 1.6, 0.97], "600 K": [1.4, 1.4, 1.4, 0.96], "900 K": [1.2, 1.2, 1.2, 0.92]}, "highest_power_factor_over_relaxation_time_1e10_W_per_m_K2_s": {"300 K": 7.6, "600 K": 15, "900 K": 20}, "doping_at_that_power_factor_per_cm3": {"300 K": 1e+20, "600 K": 2e+20, "900 K": 3e+20}, "seebeck_coefficient_at_that_power_factor_microvolt_per_K": {"300 K": -156, "600 K": -172, "900 K": -177}, "gap_of_these_bands_eV": 1.28}, "structure": {"cell": {"a": 14.533, "b": 4.013, "c": 7.617, "beta": 110.18}, "sites": [["K", "4i", 0.1378, 0, 0.566], ["Cu", "4i", 0.3185, 0, 0.012], ["Th", "2a", 0, 0, 0], ["S", "4i", 0.2028, 0, 0.1728], ["S", "4i", 0.4767, 0, 0.2376]], "relaxed_in": "r²SCAN", "starting_structure": "a measured one from the Crystallography Open Database"}, "ground_state": {"method": "r²SCAN", "program": "dft", "energy_above_hull_meV_per_atom": 1, "magnetic_order": "none"}, "notes_on_the_results": {"notes": ["The undoped crystal's own electrons and holes change the coefficient by 10 μV/K or more up to 10¹⁸ per cm³ at 900 K, and the second set's often at heavier doping and lower temperature too. Those values hang on the gap, and on giving electrons and holes the same relaxation time. r²SCAN usually makes a gap too narrow. HSE06 gives these bands a gap of 1.95 eV.", "The bands have a gap of 1.28 eV, against a gap of 1.30 eV without spin–orbit coupling. r²SCAN puts empty f bands too low and filled ones too high, so these results would be unreliable if the narrow f bands of Th lay near a band edge, which this calculation doesn't tell.", "Within 0.3 eV of their bottom, the conduction bands have minima at Γ (one valley).", "The undoped values hang on the gap, and the coefficient above all on the assumption that electrons and holes have the same relaxation time. At 600 K they hold only for a perfect crystal, since a real one's defects can outnumber so few carriers. At 600 K the coefficient can be tens of μV/K off, since the sums count no state over 18 kT from the Fermi level. At 300 K the gap is too wide for the sums to give them.", "The values without an axis are for grains of all orientations side by side. In so low a symmetry the axes are the conductivity's principal ones, which are found anew at each doping and temperature. It can conduct under 5% as well along the third as it does at best, so the coefficient there is of little use, and a few carriers of the other sign can set it."]}, "run_times": {"this_property": ["r²SCAN+SOC single point with band energies, 3 runs (9 atoms, 48 k-points): from 16 s (bands at 122 k-points) to 28 s (bands at 60 k-points) on 16 vCPUs, summing to 66 s.", "BoltzTraP2, band interpolation and Boltzmann transport (9 atoms, 8 bands, 208 irreducible k-points): 7 s on 4 vCPUs (AMD EPYC).", "BoltzTraP2, band interpolation and search for valleys (9 atoms, 8 bands, 208 irreducible k-points): 4 s on 4 vCPUs (AMD EPYC).", "Together these used 18 vCPU-minutes."]}}